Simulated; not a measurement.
{"molecule": "IrOCl3", "what": "The cross section and rate for the ionisation of trichlorooxoiridium by electrons, with its polarisability, in the gas", "formula": "Cl3IrO", "about": "Each species is calculated as one molecule in vacuum, in its lowest form found. Molecules are chosen to fill series, and some have never been made.", "series": ["The ions of MOCl3, in the gas", "The ions of Ir(O)X3, in the gas", "The ions of IrOClₙ, in the gas"], "method": {"structure": "The lowest form found of the neutral, a singlet, from starts that the learned potential OrbMol-v2 proposed. It was relaxed in ωB97X-D3(BJ), in PySCF.", "cross_section": "The binary-encounter-Bethe (BEB) model of Kim and Rudd (Phys. Rev. A 50, 3954), a formula with no fitted constant, on the binding and kinetic energies of Hartree–Fock orbitals from PySCF 2.15.1. Those are in def2-TZVP. The level with the largest share (92%) of the orbital that ωB97X-D3(BJ)'s ion lacks is moved to ωB97M-V's vertical ionisation energy, as is any that lies above that, and the others keep Hartree–Fock's energies, which are often too deep. The rates depend strongly on those levels, so they're rougher than the peak. It's the total over all the ions that a collision gives, but leaves out excitation followed by autoionisation. Orbitals of like energies are listed together. Atoms beyond Ne have that basis uncontracted, and SBKJC core potentials, after Huo and Kim (Chem. Phys. Lett. 319, 576). Ionisation from those cores is left out.", "on_G₀W₀'s_levels": "The same sum, on ωB97X-D3(BJ)'s orbitals in that basis, with their binding energies from PySCF's G₀W₀ (density-fitted, by analytic continuation), and with no level moved. Each estimates a band of the photoelectron spectrum, without spin–orbit coupling, though beyond about 20 eV a real band often breaks up into satellites. Levels that DFT puts deeper than 40 eV only keep DFT's energies, and are marked so. A level's make-up is Löwdin's, in the free atoms' orbitals.", "dipole_and_polarisability": "ωB97M-V without its VV10 term, in PySCF, with all electrons in x2c-TZVPPall and diffuse functions. The polarisability is the electronic part alone, from the dipole in small static fields."}, "checks_against_measurements": ["On 1 measured peak cross section of a transition metal's compound, BEB on Hartree–Fock's levels is off by 0.30 Å² (2.0%), but that is too few to judge. BEB on G₀W₀'s levels is off by 9.7%.", "The rates, and the cross sections away from the peak, aren't checked.", "On 23 measured first photoelectron bands of transition metals' compounds (mostly closed shells), G₀W₀ is off by a mean of 0.25 eV (2.6%) and at most 0.7 eV, which passes the limit of 5% that was set beforehand. Their deeper levels aren't checked.", "On 16 measured polarisabilities (of hydrides, halides, three metallocenes and OsO4), ωB97M-V is off by a mean of 0.31 Å³ (3.6%), which passes the limit of 6% that was set beforehand, as do its trends. It had no case like this one, so this counts as unchecked."], "doubts": ["Some of these results are doubtful; see the notes after them."], "vertical_ionisation_energy_eV": {"ωB97M-V": 10.24, "PBE0-D3(BJ)": 9.93, "r²SCAN-D4": 9.58, "B2GP-PLYP-D3(BJ)": 10.04, "CCSD(T)": 10.03}, "Hartree–Fock_orbitals_[binding_eV,kinetic_eV,electrons]": [[12.0, 45.0, 4, "moved to the ionisation energy"], [13.1, 26.2, 6], [14.3, 27.1, 2], [14.8, 34.3, 4], [16.0, 24.7, 2], [17.0, 43.4, 4], [18.7, 62.9, 2], [19.0, 52.2, 4], [30.3, 16.0, 6], [36.9, 81.3, 2], [72.3, 60.5, 6], [120.0, 46.0, 2], [562.8, 794.7, 2]], "BEB_cross_section_Å²": {"12 eV": 0.359, "15 eV": 1.45, "20 eV": 4.51, "30 eV": 9.19, "50 eV": 13.3, "70 eV": 14.3, "100 eV": 14.1, "200 eV": 11.5, "500 eV": 6.84, "1000 eV": 4.18}, "its_peak": {"eV": 79, "Å²": 14.4}, "BEB_rate_coefficient_for_Maxwellian_electrons_m³_per_s": {"kT = 2 eV": {"value": 2.3e-16, "with_the_methods'_highest_and_lowest_ionisation_energies": [2.3e-16, 3.2e-16]}, "kT = 3 eV": {"value": 2.2e-15, "with_the_methods'_highest_and_lowest_ionisation_energies": [2.2e-15, 2.6e-15]}, "kT = 5 eV": {"value": 1.6e-14, "with_the_methods'_highest_and_lowest_ionisation_energies": [1.6e-14, 1.8e-14]}, "kT = 10 eV": {"value": 9.1e-14, "with_the_methods'_highest_and_lowest_ionisation_energies": [9.1e-14, 9.6e-14]}}, "on_G₀W₀'s_levels": {"G₀W₀_levels_[binding_eV,kinetic_eV,electrons,make-up]": [[10.2, 48.5, 4, "55% Cl 3p, 35% Ir 5d"], [12.1, 26.8, 6, "95% Cl 3p"], [13.2, 28.9, 2, "82% Cl 3p"], [13.4, 35.0, 4, "67% Cl 3p, 29% O 2p"], [14.7, 41.0, 4, "58% Ir 5d, 39% Cl 3p"], [14.8, 25.0, 2, "76% Cl 3p"], [16.3, 50.5, 4, "48% Ir 5d, 36% O 2p"], [16.6, 64.0, 2, "49% O 2p, 33% Ir 5d"], [25.6, 16.3, 6, "91% Cl 3s"], [30.7, 82.5, 2, "80% O 2s"], [63.7, 60.9, 4, "99% Ir 5p", "DFT's"], [65.2, 60.3, 2, "97% Ir 5p", "DFT's"], [107.5, 46.9, 2, "98% Ir 5s", "DFT's"], [526.3, 793.9, 2, "100% O 1s", "DFT's"]], "BEB_cross_section_Å²": {"12 eV": 0.354, "15 eV": 2.12, "20 eV": 6.05, "30 eV": 11.4, "50 eV": 15.8, "70 eV": 16.8, "100 eV": 16.4, "200 eV": 13.1, "500 eV": 7.72, "1000 eV": 4.69}, "its_peak": {"eV": 75, "Å²": 16.8}, "BEB_rate_coefficient_for_Maxwellian_electrons_m³_per_s": {"kT = 2 eV": 3.2e-16, "kT = 3 eV": 2.9e-15, "kT = 5 eV": 2.1e-14, "kT = 10 eV": 1.1e-13}, "agreement": "Its first level, at 10.20 eV, is 1% below ωB97M-V's vertical ionisation energy without its spin–orbit shift. Its peak is 17% above that on Hartree–Fock's levels, and its rate at kT = 3 eV is 35% above theirs."}, "in_ωB97M-V": {"dipole_moment_D": 0.55, "mean_polarisability_Å³": 12.9}, "atoms_in_ωB97X-D3(BJ)_Å": "Ir 0.000 0.000 0.000; O 0.694 -1.297 -0.763; Cl 0.990 1.984 -0.094; Cl -0.327 -0.070 2.194; Cl -2.038 0.651 -0.589", "notes_on_the_results": {"doubts": ["In the reference determinant of B2GP-PLYP-D3(BJ), IrOCl3⁺ at the neutral's structure is a mixture of spins (⟨S²⟩ is 0.97, against 0.75 for a pure doublet), which makes B2GP-PLYP-D3(BJ) less sure."]}, "run_times": ["ωB97X-D3(BJ) relaxations of a neutral species, with its vibrations, and its single points in four functionals and with spin–orbit coupling, and its ions at that structure, its Hartree–Fock orbitals and its dipole in small fields, in PySCF (5 atoms): 1,343 s on 8 vCPUs (AMD EPYC).", "a repeat of a neutral's Hartree–Fock orbitals, in PySCF (5 atoms): 15 s on 16 vCPUs (AMD EPYC).", "ωB97X-D3(BJ) single points of a neutral and its cation, with the neutral's Hartree–Fock orbitals and G0W0 levels, in PySCF (5 atoms): 44 s on 4 vCPUs (AMD EPYC)."]}